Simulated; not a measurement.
{"formula": "Ag8GeS6", "space_group": "Pna2_1", "property": "point defect", "of": {"defect": "Al on Ge's site"}, "method": {"name": "r²SCAN supercell at one k-point, searched from several starting structures in PBEsol, corrected for its size, and set against HSE06's band edges", "program": "VASP 6.6.1, with our DFT code for the band edges and the permittivity, and pydefect 0.10.1 for the correction", "known_error": "Twenty-four acceptors' levels were 0.26 eV from measured ones on average, and mostly too deep; formation energies were 0.5 eV off for Schottky and Frenkel pairs, nearly all in halides, and a like calculation of neutral oxygen vacancies was 0.8 eV off."}, "notes": ["Charges from +1 to −1 were calculated, in a supercell of 120 atoms whose images lie 13.0 Å apart. There, at one mean-value k-point, away from Γ, VASP relaxed ten defect structures with PBEsol, and then, with r²SCAN, the best at each charge that the defect held. A relaxation stops, often at its first step in the second functional, once it is predicted to gain under 4 meV more in the first or 8 meV in the second, and that gain is counted. One that runs out of steps may have up to 50 meV left. The size correction (after Kumagai and Oba) uses a static permittivity taken as 13.6 to 17.6 by axis. In our DFT code's perturbation theory with r²SCAN a polar vibration is too near zero in frequency to fix the permittivity, and that vibration is taken as real and very soft.", "Only the nearest neighbours are listed, so longer bonds may be left out.", "The remaining notes are on the crystal's structure and ground state.", "r²SCAN puts Cu's and Ag's filled d levels too high, so such a compound's gap is typically 0.6 to 1.1 eV too narrow, and can close."], "structure": {"cell": {"a": 15.187, "b": 7.489, "c": 10.618}, "sites": [["Ag", "4a", 0.0137, 0.0175, 0], ["Ag", "4a", 0.059, 0.2337, 0.2236], ["Ag", "4a", 0.0683, 0.5725, 0.9048], ["Ag", "4a", 0.0911, 0.6064, 0.5825], ["Ag", "4a", 0.1324, 0.2698, 0.7582], ["Ag", "4a", 0.2234, 0.0057, 0.9714], ["Ag", "4a", 0.2305, 0.8765, 0.5755], ["Ag", "4a", 0.2407, 0.6353, 0.7945], ["Ge", "4a", 0.1234, 0.7317, 0.2372], ["S", "4a", 0.004, 0.7274, 0.1164], ["S", "4a", 0.1139, 0.8259, 0.7549], ["S", "4a", 0.1204, 0.2709, -0.0056], ["S", "4a", 0.1217, 0.4942, 0.3631], ["S", "4a", 0.1276, 0.9727, 0.3612], ["S", "4a", 0.2402, 0.7286, 0.1125]], "relaxed_in": "r²SCAN", "starting_structure": "a measured one from the Crystallography Open Database"}, "values": {"host_band_gap_eV": 1.53, "stable_charges": [0, -1], "transition_levels": [{"charges": "0/-1", "above_valence_band_eV": 0.06, "below_conduction_band_eV": 1.48, "kind": "shallow acceptor"}], "formation_energy_with_fermi_level_at_valence_band_top_eV": {"+1": 0.92, "0": 0.87, "-1": 0.93}, "formation_energy_with_fermi_level_in_mid_gap_eV": 0.16, "growth_for_these_energies": {"favours_the_defect": "most", "chemical_potentials_from_elements_at_0_K_eV": {"Al": -3.41, "Ge": -1.8}, "in_equilibrium_with": ["solid Ag₂S from the Materials Project", "solid AgS₂ (structure by analogy)", "solid AgAlS₂ from the Materials Project"]}}, "ground_state": {"method": "r²SCAN", "program": "our DFT code", "energy_above_hull_meV_per_atom": 0, "magnetic_order": "none"}, "notes_on_the_results": {"notes": ["Aligned by the mean electrostatic potential, HSE06's valence-band top lies 0.49 eV below r²SCAN's, and its conduction-band bottom 0.10 eV above r²SCAN's, whose gap is 0.94 eV with the supercell's settings. Unless it is said below, a deep level stays put while those edges move, so its depth changes by that edge's shift.", "The level (0/−1) is shallow: no deeper state of its hole was found by a search that began in PBEsol, and a hydrogen-like model with a calculated band mass of 1 free-electron masses binds it by roughly 0.059 eV. No positive state was found to be stable in the gap (though +1 misses by only 0.06 eV).", "At a charge of −1, it has 4 S at 2.25 Å, where Ge had 4 S at 2.22 Å.", "At a charge of +1 it or the atoms near it can rearrange, but the best such structure that was found misses being stable by 0.06 eV where it comes nearest: it has 4 S at 2.17 to 2.28 Å, where Ge had 4 S at 2.22 Å, and lies 0.4 Å off the site, and one Ag atom has moved 1.0 Å away from the defect's site, and two S have formed a bond of 2.15 Å.", "With the Fermi level less than 0.61 eV below the conduction-band bottom its energy is below zero, so it would form until it had pushed the Fermi level back."]}, "run_times": {"this_property": ["Our DFT code, r²SCAN single point (60 atoms, 12 k-points): 22 s on 16 vCPUs (AMD EPYC).", "Our DFT code, HSE06 single point (60 atoms, 4 k-points): 5.1 min on 32 vCPUs (AMD EPYC).", "Our DFT code, r²SCAN single point with band energies (60 atoms, 16 k-points, bands at 4 k-points): 32 s on 16 vCPUs (AMD EPYC).", "Our DFT code, r²SCAN DFPT Γ-point phonons, permittivity and Born charges with their ground state (60 atoms, 24 k-points, 90-point k-mesh for the density and further k-points of its own for the field's response): 20 min on 32 vCPUs (AMD EPYC).", "pydefect, finite-size charge corrections, 10 runs: 2 to 3 s each on 4 vCPUs (AMD EPYC), summing to 24 s.", "Its runs, timed or not, include those on the perfect crystal, and any on an element, but not those behind its hull of competing phases."]}}